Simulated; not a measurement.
{"formula": "Mg2NiAu4", "space_group": "I4/mmm", "property": "relaxed structure and formation energy", "method": {"name": "r²SCAN", "program": "our DFT code", "known_error": "On alloys and other crystals with few anions or none in our tests, it missed measured formation enthalpies by 0.05 eV per atom and volumes by 1.5% on average. Its competing phases and elements may have used any of our builds. Put on one zero, their energies agreed within 0.13 meV per atom in nine of ten, but about one magnetic run in fifty ended in another state."}, "notes": ["A learned potential took the relaxation's first steps, and DFT finished it. No distortion of lower symmetry was looked for, except any that an order of spins or orbitals brings, so the crystal may be unstable against one.", "The values with spin–orbit coupling rest on a further run, with no atom moved. All the others leave it out. In our tests on six compounds, our DFT code and VASP differed by 0.01 eV per atom on average in the coupling's effect on the formation energy.", "The hull is built from a list of measured and predicted phases of these elements, in the same method. Most of those were relaxed by a learned potential and then loosely by DFT, which in a few left the potential's cell as it was.", "In our tests the cohesive energies of 22 transition metals missed by 0.4 eV per atom on average, and a compound carries its elements' errors in proportion.", "The states at the Fermi level are averaged over about 0.1 eV.", "The formation energy is relative to hcp Mg, ferromagnetic fcc Ni and fcc Au.", "Our list of phases has no other structure of this formula, so none was compared."], "values": {"formation_energy_eV_per_atom": -0.337, "energy_above_hull_meV_per_atom": 72, "cohesive_energy_eV_per_atom": 3.45, "band_gap_eV": 0.0, "states_at_fermi_level_per_eV_per_atom": 0.32, "unenhanced_sommerfeld_coefficient_mJ_per_K2_per_mol_of_atoms": 0.76, "density_g_per_cm3": 12.26, "volume_Å3_per_atom": 17.32, "magnetic_order": "none", "formation_energy_with_spin_orbit_eV_per_atom": -0.352, "band_gap_with_spin_orbit_eV": 0.0, "states_at_fermi_level_with_spin_orbit_per_eV_per_atom": 0.31, "dimensions_of_bonding": 3, "is_polar": false, "nearest_neighbours_Å": {"Mg–Au": 2.77, "Ni–Au": 2.77}, "neighbours": {"Mg": "8 Au at 2.77 Å and 2 Ni at 2.79 Å", "Ni": "8 Au at 2.77 Å and 4 Mg at 2.79 Å [cuboctahedron]", "Au": "4 Mg at 2.77 Å, 2 Ni at 2.77 Å and 4 Au at 2.79 Å"}, "shortest_distances_of_other_pairs_Å": {"Mg–Mg": 3.9}, "lowest_mixture_of_other_formulas": [{"formula": "Mg2Au3", "space_group": "I4/mmm", "share_of_atoms": 0.476, "formation_energy_eV_per_atom": -0.533, "structure_is_from": "Alexandria"}, {"formula": "MgAu3", "space_group": "Cmcm", "share_of_atoms": 0.381, "formation_energy_eV_per_atom": -0.408, "structure_is_from": "the Materials Project"}, {"formula": "Ni", "share_of_atoms": 0.143}], "energy_above_that_mixture_meV_per_atom": 72}, "structure": {"cell": {"a": 5.576, "c": 7.798}, "sites": [["Mg", "4c", 0, 0.5, 0], ["Ni", "2a", 0, 0, 0], ["Au", "8f", 0.25, 0.25, 0.25]], "relaxed_in": "r²SCAN", "before_relaxation": {"source": "a calculated one from the Alexandria database", "space_group": "I4/mmm", "cell": {"a": 5.661, "c": 7.859}, "sites": [["Mg", "4c", 0, 0.5, 0], ["Ni", "2a", 0, 0, 0], ["Au", "8f", 0.25, 0.25, 0.25]]}}, "notes_on_the_results": {"notes": ["No lower state came from starting with parallel or opposed spins."]}, "run_times": {"relaxation_and_ground_state": ["The learned potential PET-OMat, first guess at the structure, which DFT may not use (7 atoms): 7 s on 4 vCPUs (Intel Xeon).", "Our DFT code, r²SCAN single point, 9 runs: from 7 s (7 atoms, 300 k-points, light settings) to 16 s (14 atoms, 150 k-points, spin-polarised, light settings) on 4 vCPUs (AMD EPYC), summing to 98 s.", "Our DFT code, r²SCAN single point (14 atoms, 192 k-points, spin-polarised, light settings): 12 s on 16 vCPUs (AMD EPYC).", "Our DFT code, r²SCAN relaxation (7 atoms, 7×7×7 k-mesh, 6 steps): 14 s on 4 vCPUs (AMD EPYC).", "Our DFT code, r²SCAN relaxation (7 atoms, 9×9×9 k-mesh, 5 steps): 10 s on 16 vCPUs (AMD EPYC).", "Our DFT code, r²SCAN single point with band energies (7 atoms, 7×7×7 k-mesh, bands at 163 k-points): 21 s on 4 vCPUs (AMD EPYC).", "Our DFT code, r²SCAN single point with density of states (7 atoms, 6×6×6 k-mesh, 12×12×12 k-mesh for the density of states): 18 s on 4 vCPUs (AMD EPYC).", "Our DFT code, r²SCAN+SOC single point with density of states (7 atoms, 6×6×6 k-mesh, 12×12×12 k-mesh for the density of states): 20 s on 16 vCPUs (AMD EPYC).", "Together these used 22 vCPU-minutes."]}}